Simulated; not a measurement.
{"formula": "Ti6In2Si", "space_group": "P-62m", "property": "relaxed structure and formation energy", "method": {"name": "r²SCAN", "program": "dft", "known_error": "On alloys and other crystals with few anions or none in our tests, it missed measured formation enthalpies by 0.05 eV per atom and volumes by 1.5% on average. Its competing phases and elements may have used any of our builds. Put on one zero, their energies agreed within 0.13 meV per atom in nine of ten, but about one magnetic run in fifty ended in another state."}, "notes": ["A learned potential took the relaxation's first steps, and DFT finished it. No distortion of lower symmetry was looked for, except any that an order of spins or orbitals brings, so the crystal may be unstable against one.", "The hull is built from a list of measured and predicted phases of these elements, in the same method. Most of those were relaxed by a learned potential and then loosely by DFT, which in a few left the potential's cell as it was.", "In our tests the cohesive energies of 22 transition metals missed by 0.4 eV per atom on average, and a compound carries its elements' errors in proportion.", "The states at the Fermi level are averaged over about 0.1 eV.", "A label such as Ti1 counts that element's sites, in the structure's order.", "Our list of phases has no other structure of this formula, so none was compared.", "r²SCAN can give a metal moments that are too large, or that the real one lacks, and can choose the wrong order."], "caution": "Some of these results are doubtful; see the notes after them.", "structure": {"cell": {"a": 7.546, "c": 3.302}, "sites": [["Ti", "3f", 0.2529, 0, 0], ["Ti", "3g", 0.6383, 0, 0.5], ["In", "2c", "1/3", "2/3", 0], ["Si", "1b", 0, 0, 0.5]], "relaxed_in": "r²SCAN", "before_relaxation": {"source": "a calculated one from the Alexandria database", "space_group": "P-62m", "cell": {"a": 7.514, "c": 3.321}, "sites": [["Ti", "3f", 0.2521, 0, 0], ["Ti", "3g", 0.6365, 0, 0.5], ["In", "2c", "1/3", "2/3", 0], ["Si", "1b", 0, 0, 0.5]]}}, "values": {"formation_energy_eV_per_atom": -0.349, "energy_above_hull_meV_per_atom": 44, "cohesive_energy_eV_per_atom": 4.52, "band_gap_eV": 0.0, "states_at_fermi_level_per_eV_per_atom": 0.68, "unenhanced_sommerfeld_coefficient_mJ_per_K2_per_mol_of_atoms": 1.6, "density_g_per_cm3": 5.56, "volume_Å3_per_atom": 18.09, "magnetic_order": "antiferromagnetic", "kind_of_order_is_decided_in_this_method": true, "net_moment_μB_per_formula_unit": 0.0, "dimensions_of_bonding": 3, "is_polar": false, "nearest_neighbours_Å": {"Ti–Si": 2.52, "Ti–In": 2.87}, "neighbours": {"Ti1": "2 Si at 2.52 Å (82° apart), 2 In at 2.87 Å and 10 Ti (4 at 2.93 and 6 at 3.30 to 3.34 Å)", "Ti2": "1 Si at 2.73 Å, 4 In at 2.93 Å and 8 Ti (4 at 2.93, 2 at 3.30 and 2 at 3.34 Å)", "In": "9 Ti (3 at 2.87 and 6 at 2.93 Å) and 2 In at 3.30 Å", "Si": "9 Ti (6 at 2.52 and 3 at 2.73 Å)"}, "shortest_distances_of_other_pairs_Å": {"Si–Si": 3.3}, "lowest_mixture_of_other_formulas": [{"formula": "Ti2In", "space_group": "I4/mmm", "share_of_atoms": 0.556, "formation_energy_eV_per_atom": -0.227, "structure_is_from": "OQMD"}, {"formula": "Ti5Si3", "space_group": "P6_3/mcm", "share_of_atoms": 0.296, "formation_energy_eV_per_atom": -0.802, "structure_is_from": "the Materials Project"}, {"formula": "Ti3In", "space_group": "I4/mmm", "share_of_atoms": 0.148, "formation_energy_eV_per_atom": -0.197, "structure_is_from": "the Materials Project"}], "energy_above_that_mixture_meV_per_atom": 44}, "notes_on_the_results": {"notes": ["The formation energy is relative to ω-Ti (lower in r²SCAN than its usual form), tetragonal In and diamond Si.", "In its magnetic order, a distortion strains the crystal by up to 0.3%, which is averaged out in the structure that is given."]}, "run_times": {"relaxation_and_ground_state": ["The learned potential PET-MAD, first guess at the structure, which DFT may not use (9 atoms): 14 s on 4 vCPUs (AMD EPYC).", "r²SCAN single point, 17 runs (9 atoms): from 12 s (432 k-points, light settings) to 69 s (324 k-points, spin-polarised, light settings) on 4 vCPUs, summing to 12 min.", "r²SCAN single point, 10 runs (spin-polarised): from 14 s (18 atoms, 162 k-points, light settings) to 65 s (18 atoms, 300 k-points) on 16 vCPUs (AMD EPYC), summing to 4.6 min.", "r²SCAN relaxation, 7 runs (spin-polarised): from 25 s (9 atoms, 275 k-points, 8 steps) to 86 s (18 atoms, 165 k-points, 6 steps) on 16 vCPUs (AMD EPYC), summing to 5.2 min.", "r²SCAN single point (9 atoms, 324 k-points, spin-polarised, light settings): 5.6 min on 4 vCPUs (Intel Xeon).", "r²SCAN single point with band energies (18 atoms, 300 k-points, bands at 141 k-points, spin-polarised): 2.4 min on 16 vCPUs (AMD EPYC).", "Together these used 4.4 vCPU-hours."]}}